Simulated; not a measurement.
{"formula": "In2S3", "space_group": "C2/m", "property": "spin–orbit splittings at the band edges", "method": {"name": "r²SCAN with spin–orbit coupling", "program": "dft", "known_error": "In our tests on 11 semiconductors with no atom heavier than tellurium, r²SCAN's split-off energies were typically 5% under the measured ones (in Carrier and Wei, arXiv:cond-mat/0403409), while its gaps are usually too narrow, and its spin splittings have had only one test against measurement (Sakano et al., arXiv:1205.3005)."}, "notes": ["The bands, and so the gap, were made self-consistent with spin–orbit coupling, with no atom moved.", "The crystal has an inversion, which with time reversal keeps every level twofold, so no band's spins are split.", "Coordinates of k are in the reciprocal axes of the conventional cell."], "caution": "The crystal's structure or ground state is in some doubt; see the notes after the results.", "structure": {"cell": {"a": 13.054, "b": 3.811, "c": 10.194, "beta": 92.98}, "sites": [["In", "4i", 0.0752, 0, 0.3154], ["In", "4i", 0.342, 0, 0.1084], ["S", "4i", 0.1145, 0, 0.7364], ["S", "4i", 0.1465, 0, 0.077], ["S", "4i", 0.3562, 0, 0.5709]], "relaxed_in": "r²SCAN+rVV10", "starting_structure": "a calculated one from the Alexandria database"}, "values": {"r²SCAN_gap_without_the_coupling_eV": 1.05, "r²SCAN_gap_with_the_coupling_eV": 1.05, "valence_top_at": "near k = (0.01, 0.3, 0)", "conduction_bottom_at": "Γ", "valence_spin_splitting_meV": 0, "valence_spin_splitting_coefficient_α_eV_Å": 0, "conduction_spin_splitting_meV": 0, "conduction_spin_splitting_coefficient_α_eV_Å": 0}, "measured": ["Measured on In2S3 (β, I41/amd): band gap 2.0 eV.", "Measured on In2S3 (β, I41/amd): band gap 2.0 eV (direct).", "Measured on In2S3 (beta, tetragonal, I41/amd): band gap 2.0 eV (single crystal, optical absorption)."], "ground_state": {"method": "r²SCAN+rVV10", "program": "dft", "energy_above_hull_meV_per_atom": 131, "magnetic_order": "none"}, "notes_on_the_results": {"notes": ["Without the coupling, neither edge is a threefold level that lies clear of the other bands, so no split-off energy is given.", "The remaining notes are on the crystal's structure and ground state.", "The crystal lies 131 meV per atom above another structure of this formula, a measured one (COD 4000813) in space group I4_1/amd.", "At its size, the gap in r²SCAN+rVV10 is typically 20 to 40% too narrow, by our tests, and can be under half the real one."]}, "run_times": {"this_property": ["r²SCAN single point, 2 runs (10 atoms): 9 s (40 k-points) and 20 s (160 k-points) on 4 vCPUs (Intel Xeon).", "r²SCAN single point with band energies (10 atoms, 40 k-points, bands at 98 k-points): 10 s on 16 vCPUs (Intel Xeon).", "r²SCAN single point with band energies, 2 runs (10 atoms, 40 k-points): 11 s (bands at 14 k-points) and 12 s (bands at 15 k-points) on 4 vCPUs (Intel Xeon).", "r²SCAN+SOC single point with band energies (10 atoms, 40 k-points, with a search for the band edges over many further k-points): 16 s on 16 vCPUs (Intel Xeon).", "Together these used 10 vCPU-minutes."]}}